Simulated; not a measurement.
{"formula": "NaV(SO4)2", "space_group": "C2/m", "property": "lattice thermal conductivity", "of": {"temperature_K": 300}, "method": {"name": "the phonons' Boltzmann equation with three-phonon, four-phonon and isotope scattering but none by spins, and wave-like tunnelling between branches, on forces from r²SCAN+U", "program": "The DFT code, and phono3py 4.13, with our own scripts for the force constants, the four-phonon rates and the isotopes' scattering", "known_error": "In our test of r²SCAN near 300 K on 44 crystals that are bonded in three dimensions, it lay typically 13% above single crystals' measured values and 50% above polycrystals', and one in ten was off by a factor of 2. None of those was a metal or a magnet, or held hydrogen. Our first tests had four-phonon rates from the quartic constants alone. With this record's method, on r²SCAN's or r²SCAN+rVV10's forces from the DFT code, 68 crystals' conductivities near 300 K lay a median of 12% above their measured values, and missed them by a factor of 1.3 on average. Most of those have no molecular ion."}, "notes": ["The conductivity is a mean over directions, for the perfect lattice as it is at 0 K, whether or not that survives to this temperature.", "The force constants were fitted to the forces in 58 randomly displaced supercells, with Born charges found by perturbation theory with PBEsol+U, on the crystal as relaxed in that, with a U of 2.4 eV on V.", "The strongest bonds set the cubic forces' share, which says little of a loosely held atom.", "The carriers' medians are weighted by the heat that each mode carries, and that of the free path needn't be the product of the other two. These medians follow whichever modes still carry the heat, so more scattering can raise them.", "The carriers' speed along a direction is only its part that way, and the figures that name no direction are of the mean.", "Branches are counted from the lowest at each wavevector.", "The phonons' mesh has 630 wavevectors, and a listed mode's share of the heat is that of all its equivalent wavevectors together. The modes nearest Γ also stand for the longer waves that the mesh misses, so their shares, and those of the lowest frequencies, depend on the mesh.", "Tunnelling between branches is in the conductivity, and is left out of the shares of the heat and of the medians.", "An element's sites are numbered in the order in which the structure lists them.", "The heat capacity and the diffusivity too are the vibrations' alone.", "Wavevectors q are in the reciprocal axes of the conventional cell.", "The remaining notes are on the crystal's structure and ground state.", "In our tests on oxides, the gap in r²SCAN with a U missed measured ones by 0.5 eV on average, and was about as often too wide as too narrow.", "r²SCAN+U can choose the wrong magnetic order, or give one to a crystal that really has none."], "caution": "The crystal's structure or ground state is in some doubt; see the notes after the results.", "structure": {"cell": {"a": 8.081, "b": 5.177, "c": 7.074, "beta": 90.33}, "sites": [["Na", "2a", 0, 0, 0], ["V", "2c", 0, 0, 0.5], ["S", "4i", 0.3588, 0, 0.7214], ["O", "4i", 0.2427, 0, 0.5603], ["O", "4i", 0.2816, 0, 0.9041], ["O", "8j", 0.0313, 0.2667, 0.2965]], "relaxed_in": "r²SCAN+U (U = 1 eV on V)", "starting_structure": "a measured one from the Crystallography Open Database"}, "values": {"conductivity_W_per_m_K": 2.3, "conductivity_by_axis_W_per_m_K": {"a": 2.0, "b": 3.6, "c": 1.1}, "principal_conductivities_W_per_m_K": [1.0, 2.1, 3.6], "isotopically_pure_conductivity_W_per_m_K": 2.3, "conductivity_in_100_nm_grains_W_per_m_K": 2.1, "conductivity_by_axis_within_one_100_nm_grain_W_per_m_K": {"a": 1.9, "b": 3.4, "c": 1.1}, "frequency_below_which_heat_is_carried_in_100_nm_grains_cm-1": {"50%": 97, "90%": 358}, "percent_of_heat_by_the_lowest_three_branches_in_100_nm_grains": 48, "lattice_thermal_diffusivity_mm2_per_s": 1.0, "isochoric_heat_capacity_MJ_per_m3_K": 2.2, "heat_carriers": {"median_free_path_nm": 3.7, "median_speed_km_per_s": 2.7, "median_lifetime_ps": 1.3, "percent_of_heat_capacity_that_carries_half_the_heat": 4.7}, "heat_carriers_along_the_best_direction": {"median_speed_km_per_s": 2.5, "median_lifetime_ps": 1.3, "percent_of_heat_capacity_that_carries_half_the_heat": 2.7}, "heat_carriers_along_the_worst_direction": {"median_speed_km_per_s": 1.4, "median_lifetime_ps": 1.4, "percent_of_heat_capacity_that_carries_half_the_heat": 2.5}, "frequency_below_which_heat_is_carried_cm-1": {"50%": 87, "90%": 353}, "percent_of_heat_by_frequency_cm-1": {"0 to 50": 20, "50 to 100": 35, "100 to 150": 14, "150 to 200": 9, "200 to 250": 6, "250 to 300": 3, "300 to 350": 4, "350 to 400": 4, "400 to 450": 1, "450 to 500": 1, "over 500": 4}, "percent_of_heat_by_branch": {"1": 17, "2": 20, "3": 15, "4": 8, "5": 3, "6": 3, "7 to 36": 33}, "modes_that_carry_the_most_heat": [{"branch": 3, "at": "q = (0, 1/9, 0)", "equivalent_wavevectors": 2, "frequency_cm-1": 54, "speed_km_per_s": 7.1, "lifetime_ps": 4.6, "percent_of_heat": 2.0}, {"branch": 3, "at": "q = (1/5, 0, 0)", "equivalent_wavevectors": 2, "frequency_cm-1": 46, "speed_km_per_s": 5.5, "lifetime_ps": 6.4, "percent_of_heat": 2.0}, {"branch": 2, "at": "q = (0, 1/9, 0)", "equivalent_wavevectors": 2, "frequency_cm-1": 29, "speed_km_per_s": 4.0, "lifetime_ps": 13, "percent_of_heat": 1.8}, {"branch": 3, "at": "q = (0, 1/9, 1/7)", "equivalent_wavevectors": 4, "frequency_cm-1": 61, "speed_km_per_s": 6.6, "lifetime_ps": 2.4, "percent_of_heat": 1.5}, {"branch": 3, "at": "q = (1/5, 1/9, 0)", "equivalent_wavevectors": 4, "frequency_cm-1": 69, "speed_km_per_s": 6.1, "lifetime_ps": 2.5, "percent_of_heat": 1.5}, {"branch": 2, "at": "q = (1/5, 0, 0)", "equivalent_wavevectors": 2, "frequency_cm-1": 29, "speed_km_per_s": 3.2, "lifetime_ps": 13, "percent_of_heat": 1.4}, {"branch": 2, "at": "q = (1/5, 1/9, 0)", "equivalent_wavevectors": 4, "frequency_cm-1": 40, "speed_km_per_s": 3.4, "lifetime_ps": 6.3, "percent_of_heat": 1.1}, {"branch": 1, "at": "q = (0, 1/9, 0)", "equivalent_wavevectors": 2, "frequency_cm-1": 20, "speed_km_per_s": 3.0, "lifetime_ps": 15, "percent_of_heat": 1.1}], "heat_capacity_weighted_anharmonic_linewidth_percent_of_frequency": 4.0, "cubic_forces_at_classical_thermal_displacements_percent_of_harmonic": 14, "four_phonon_percent_of_heat_carrying_phonons_scattering": 11, "tunnelling_percent_of_conductivity": 16}, "ground_state": {"method": "r²SCAN+U", "program": "dft", "energy_above_hull_meV_per_atom": 0, "magnetic_order": "antiferromagnetic", "kind_of_order_is_decided_in_this_method": false}, "notes_on_the_results": {"notes": ["The isotopes' scattering is by Tamura's formula, with each atom's density of modes from our own sum over 27,777 wavevectors, in place of phono3py's widths.", "The four-phonon rates are our own sum of the golden rule. Beside the quartic constants, their amplitude has the cubic ones in second order, which cancel much of the quartic term where stiff bonds swing.", "Resonances, which the three-phonon rates already count, are subtracted from the four-phonon ones, and a rate that then falls below zero is set to zero.", "The direction of the lowest principal value lies 17° from c.", "The forces are those of the antiferromagnetic state that was calculated, at 0 K. Its spins or orbitals then have less symmetry than the crystal, so the fit averages the force constants over their domains, and misses the harmonic forces by 2.3%. Heat that the spins carry is left out, and so is their scattering of phonons. That scattering would lower the lattice's part, above all where the spins are disordered. In our test at 300 K, MnF₂, MnO and MnTe, and NiO and Fe₂O₃ with a U, came out at 0.7 to 1.4 times their measured conductivities, but Cr₂O₃ at 3.4 times.", "The conductivity would be 12% higher without four-phonon scattering, and 3% lower in the relaxation-time approximation.", "Our own correction for the longest sound waves, which phono3py's mesh samples poorly, gives 7% of the conductivity.", "The grains' walls are taken to scatter every phonon. The conductivity in grains includes 0.36 W/(m K) of tunnelling, which was calculated again with the walls' scattering added to the modes' widths. The values by axis within one grain include tunnelling.", "Tunnelling isn't calculated again for the mean values without four-phonon scattering and with one isotope of each element, but is held at 0.36 W/(m K).", "By the fitted force constants, the lowest optical mode at Γ is 81 cm⁻¹, moving the atoms mostly along b, with 71% of its kinetic energy on Na and 26% on O (13% on O2 and 10% on O3); and the lowest mode of the waves that double the cell, at q = (1, 0, 1/2), is 34 cm⁻¹, moving the atoms mostly along b, with 54% of its kinetic energy on O (46% on O3) and 41% on Na. Under 40 cm⁻¹ the fit can be off by tens of cm⁻¹, and can hide a weak instability. A mode can be low because its atoms are heavy, so these shares needn't show which atom is held most loosely.", "A separate calculation of its harmonic spectrum, by frozen waves, found no imaginary mode at its own wavevectors.", "The remaining notes are on the crystal's structure and ground state.", "The magnetic order is undecided, since the lowest states are too close to rank with confidence.", "The gap depends on the order: in r²SCAN+U and on the same k-points, another state, with a net moment of 2.0 μB per formula unit, has a gap that is 0.36 eV narrower."]}, "run_times": {"this_property": ["Drawing of randomly displaced supercells: 2 s on 4 vCPUs (AMD EPYC).", "r²SCAN+U single point, 62 runs (spin-polarised): from 31 s (96 atoms, 4 k-points) to 7.9 min (120 atoms, 2×2×2 k-mesh) on 16 vCPUs, summing to 2.1 h.", "PBEsol+U single point, 3 runs (24 atoms, spin-polarised): from 9 s (45 k-points) to 24 s (160 k-points) on 16 vCPUs (AMD EPYC), summing to 42 s.", "PBEsol+U single point, 2 runs (24 atoms, 24 k-points, spin-polarised, light settings): 16 s each on 4 vCPUs (AMD EPYC).", "PBEsol+U search for the lowest filling of the orbitals, 2 runs (24 atoms, 12 k-points, spin-polarised, light settings): 8 s to 2.5 min each on 4 vCPUs (AMD EPYC).", "PBEsol+U relaxation (24 atoms, 45 k-points, spin-polarised, 7 steps): 17 s on 16 vCPUs (AMD EPYC).", "PBEsol+U single point with band energies, 3 runs (24 atoms, 160 k-points, spin-polarised): from 24 s (bands at 30 k-points) to 34 s (bands at 146 k-points) on 16 vCPUs (AMD EPYC), summing to 83 s.", "PBEsol+U DFPT permittivity and Born charges with their ground state (24 atoms, 54 k-points, further k-points of its own for the field's response, spin-polarised): 2.3 min on 16 vCPUs (AMD EPYC).", "phono3py and our own script, phonon Boltzmann transport with three-phonon scattering and randomly sampled four-phonon processes, after a fit of force constants to given forces (12 atoms, 630 three-phonon q-points): 13 min on 16 vCPUs (AMD EPYC).", "Together these used 38 vCPU-hours."]}}